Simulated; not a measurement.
{"formula": "CaRu2SiP", "space_group": "I4mm", "property": "phonon-limited electrical resistivity", "method": {"name": "Harmonic phonons and their coupling to the electrons by linear response in r²SCAN, without spin–orbit coupling, and then the Boltzmann equation, whose result our own script scales to the converged plasma energy", "program": "dft", "known_error": "In our tests it gave 0.35 to 1.6 times the measured resistivities of 37 compounds, and typically 0.85 times."}, "notes": ["The mesh of phonons stands for a supercell 12 Å wide. The electrons' smearing of 0.4 eV, with which the phonons were calculated, can hide a weak charge-density wave. For the sums over the Fermi surface, the phonons and their coupling were interpolated onto a much denser mesh.", "The resistivity that is given without an axis is the inverse of the conductivity's mean over directions, the mean free path is a mean too, and the plasma energy a root mean square.", "In our tests on 20 superconductors, λ in r²SCAN was typically 1.5 times the value inferred from experiment."], "caution": "Some of these results are doubtful; see the notes after them.", "values": {"resistivity_300K_microohm_cm": 27, "resistivity_by_axis_300K_microohm_cm": {"a": 29, "c": 24}, "resistivity_rise_300K_percent_per_K": 0.39, "resistivity_77K_microohm_cm": 3.1, "resistivity_of_8nm_wire_along_best_of_three_axes_300K_microohm_cm": 37, "current_weighted_mean_free_path_300K_nm": 6.0, "drude_lifetime_300K_fs": 11, "electronic_thermal_conductivity_by_wiedemann_franz_300K_W_per_m_K": 27, "plasma_energy_eV": 4.0, "plasma_energy_by_axis_eV": {"a": 3.9, "c": 4.2}, "root_mean_square_fermi_speed_1e6_m_per_s": 0.42, "states_of_both_spins_at_fermi_level_per_eV_per_atom": 0.56, "electron_phonon_coupling_lambda": 0.39, "transport_electron_phonon_coupling": 0.42, "phonon_energy_below_which_half_of_the_transport_coupling_lies_meV": 22, "phonon_energy_below_which_half_of_the_resistivity_at_77K_lies_meV": 17}, "structure": {"cell": {"a": 4.112, "c": 9.658}, "sites": [["Ca", "2a", 0, 0, 0], ["Ru", "4b", 0, 0.5, 0.2466], ["Si", "2a", 0, 0, 0.3674], ["P", "2a", 0, 0, 0.6344]], "relaxed_in": "r²SCAN", "starting_structure": "a calculated one from the Open Quantum Materials Database"}, "ground_state": {"method": "r²SCAN", "program": "dft", "energy_above_hull_meV_per_atom": 0, "magnetic_order": "none"}, "notes_on_the_results": {"notes": ["The density of states is averaged over much less than 0.1 eV, and a mean over that range differs from it.", "In μΩ cm, the resistivity is 1207 times the transport coupling, λ_tr, over the square of the plasma energy in eV, times 0.91 for how fully 300 K excites the phonons, and times 0.94 for the rest: the current favours the states that scatter least, and the bands change within kT of the Fermi level. The rise with temperature and the value at 77 K are by Ziman's formula, which at 77 K lay 10 to 80% above the full Boltzmann equation in our tests.", "The wire is a square one along c, the best of three directions at right angles, whose walls scatter every electron diffusely. Wires in other directions may differ: in our two tests on cubic metals, they gave up to 7% more in NiAl, and about twice as much in ReO₃.", "The mean free path isn't scaled to the converged plasma energy, and its convergence with the mesh for the Fermi surface wasn't checked. With an eighth of the points on the mesh for the Fermi surface, the resistivity comes out within 1%, and the wire's differs by under 1%. The full mesh's density of states is within 3% of the converged one. The phonons' own mesh wasn't refined. At q = (0.5, 0, 0.5) in the reciprocal axes of the cell that is given, where a distortion would double the primitive cell, the phonons are merely interpolated, so an instability there could be missed."]}, "run_times": {"this_property": ["r²SCAN single point, 2 runs (5 atoms): 5 s (128 k-points) and 12 s (1,125 k-points) on 4 vCPUs (Intel Xeon).", "r²SCAN relaxation (5 atoms, 512 k-points, 4 steps): 14 s on 4 vCPUs (Intel Xeon).", "r²SCAN DFPT electron–phonon coupling with its ground state, Boltzmann resistivity and Eliashberg equations (5 atoms, 432 k-points, 16-point q-mesh, 16,000-point fine k- and q-mesh): 52 min on 16 vCPUs (Intel Xeon).", "Together these used 14 vCPU-hours."]}}